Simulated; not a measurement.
{"formula": "YCuGa4", "space_group": "Cmcm", "property": "plasma frequency and Fermi velocity", "method": {"name": "r²SCAN", "program": "The DFT code and BoltzTraP2 26.3.1", "known_error": "In our tests on 28 metals, its plasma frequencies missed the measured ones by 13% in the median and were mostly too high, most of all in the magnets Fe and FeSn, at 1.7 and 2.6 times the measured."}, "notes": ["BoltzTraP2 interpolated the bands from 5648 irreducible k-points. The sums over the Fermi surface are at 300 K, without spin–orbit coupling. The plasma frequency is Drude's, unscreened. All electrons are taken to have one mean free path λ, which isn't calculated. Correlations that make electrons heavier are left out."], "structure": {"cell": {"a": 4.064, "b": 15.517, "c": 6.625}, "sites": [["Y", "4c", 0, 0.387, 0.25], ["Cu", "4c", 0, 0.7284, 0.25], ["Ga", "4a", 0, 0, 0], ["Ga", "4c", 0, 0.5732, 0.25], ["Ga", "8f", 0, 0.1818, 0.0525]], "relaxed_in": "r²SCAN", "starting_structure": "a calculated one from the Alexandria database"}, "values": {"plasma_frequency_eV": 4.86, "rms_fermi_velocity_1e5_m_per_s": 7.3, "resistivity_times_mean_free_path_1e-16_ohm_m2": 16.4, "lowest_plasma_frequency_eV": 4.34, "highest_plasma_frequency_eV": 5.28, "resistivity_times_mean_free_path_along_best_axis_1e-16_ohm_m2": 14.4, "resistivity_times_mean_free_path_along_worst_axis_1e-16_ohm_m2": 20.2}, "ground_state": {"method": "r²SCAN", "program": "dft", "energy_above_hull_meV_per_atom": 40, "magnetic_order": "none"}, "notes_on_the_results": {"notes": ["The plasma frequency is 5.28 eV along a, 4.91 along c and 4.34 along b, with a root mean square of 4.86. On their own k-mesh, these sums have 0.29 states per eV and atom at the Fermi level.", "The resistivity times λ is 14.4 × 10⁻¹⁶ Ω m² along a, 15.6 along c and 20.2 along b, with a harmonic mean of 16.4.", "The remaining notes are on the crystal's structure and ground state.", "The crystal's relaxation began in space group P2_1/m with 12 atoms in the primitive cell, and ended within 0.03 Å of the higher symmetry of space group Cmcm."]}, "run_times": {"this_property": ["r²SCAN single point with band energies, 13 runs (12 atoms, 224 k-points): from 15 s (bands at 115 k-points) to 57 s (bands at 1,412 k-points) on 16 vCPUs (AMD EPYC), summing to 7.0 min.", "BoltzTraP2, band interpolation and Boltzmann transport, 4 runs (12 atoms): from 10 s (7 bands, 764 irreducible k-points) to 39 s (7 bands, 2,088 irreducible k-points) on 4 vCPUs, summing to 79 s.", "BoltzTraP2, band interpolation and Boltzmann transport (12 atoms, 7 bands, 5,648 irreducible k-points): 86 s on 32 vCPUs (AMD EPYC).", "Together these used 2.7 vCPU-hours."]}}